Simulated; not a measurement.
{"formula": "Y3IrIn3Ge2", "space_group": "P-62m", "property": "orbital make-up of the electronic states", "method": {"name": "r²SCAN, with Löwdin's projections of the states", "program": "our DFT code", "known_error": "In our tests on 61 crystals, our DFT code and VASP agreed within 0.05 eV on a centre and 1 point on a share nine times in ten, but another choice of orbitals often changes a share by 10 to 60% of itself, and typically moves a centre by 0.1 eV, or by 0.3 for an early metal's d and 0.7 for a metal's p."}, "notes": ["Our DFT code projects the states on free atoms' orbitals, made orthogonal by Löwdin's method, and our own script averages over energy, so counts and shares are approximate.", "A shell's centre is the mean energy of the middle 80% of its filled states, over all its element's atoms, and its marks are the means around their 10% and 90% points. Its count includes its share of the bonds, so a formally empty shell has one too.", "Energies are from the Fermi level, and states are counted down to −12 eV, or −17 for Y 4d, In 5s, In 5p, Ge 4s and Ge 4p. A shell may have gaps between its marks, so its centre is a mean and needn't be a level. Weight in a distant band can pull a mark far out, and the centre too.", "Densities of states are of both spins, and are converged to about 5%, except beside narrow peaks and in dips. Those at the Fermi level are averaged over about 0.1 eV, so beside a steep edge they take in its tail.", "The rest of the states lies in shells that aren't named, such as most elements' outer s, or in no orbital, as between the atoms. Most metals' empty p shells aren't projected on, so their neighbours' counts and shares take in part of that weight.", "The d shell of Y is wide enough to take in part of the neighbours' states, so its weight in the filled states and at the Fermi level can be too high.", "These states are calculated without spin–orbit coupling, which would split In 5p and Ir 5d."], "values": {"filled_shells": {"Y 4d": {"electrons_per_atom": 2.1, "centre_eV": -2.75, "lower_mark_eV": -7.4, "upper_mark_eV": -0.6}, "Ir 5d": {"electrons_per_atom": 8.1, "centre_eV": -2.93, "lower_mark_eV": -4.4, "upper_mark_eV": -1.8}, "In 5s": {"electrons_per_atom": 1.0, "centre_eV": -6.73, "lower_mark_eV": -9.9, "upper_mark_eV": -2.8}, "In 5p": {"electrons_per_atom": 2.1, "centre_eV": -3.82, "lower_mark_eV": -8.7, "upper_mark_eV": -1.1}, "Ge 4s": {"electrons_per_atom": 1.3, "centre_eV": -9.22, "lower_mark_eV": -10.5, "upper_mark_eV": -5.1}, "Ge 4p": {"electrons_per_atom": 3.1, "centre_eV": -3.13, "lower_mark_eV": -6.2, "upper_mark_eV": -1.5}}, "states_at_the_fermi_level_per_eV_per_atom": 0.23, "mean_states_per_eV_per_atom_in_ranges_from_the_fermi_level": {"−1.5 to 0 eV": 0.32, "−0.3 to 0 eV": 0.21, "0 to 0.3 eV": 0.29, "0 to 1.5 eV": 0.59}, "shares_at_the_fermi_level_percent": {"Y 4d": 61, "In 5p": 17, "Ir 5d": 8, "Ge 4p": 6, "In 5s": 2, "Ge 4s": 1, "the rest": 5}, "states_at_the_fermi_level_per_eV_per_atom_of_its_element": {"Y 4d": 0.42, "Ir 5d": 0.16, "In 5s": 0.011, "In 5p": 0.12, "Ge 4s": 0.012, "Ge 4p": 0.066}}, "structure": {"cell": {"a": 7.273, "c": 4.321}, "sites": [["Y", "3f", 0.4046, 0, 0], ["Ir", "1a", 0, 0, 0], ["In", "3g", 0.7572, 0, 0.5], ["Ge", "2d", "1/3", "2/3", 0.5]], "relaxed_in": "r²SCAN", "starting_structure": "a calculated one from the Alexandria database"}, "ground_state": {"method": "r²SCAN", "program": "our DFT code", "energy_above_hull_meV_per_atom": 0, "magnetic_order": "none"}, "notes_on_the_results": {"notes": ["Within 1.5 eV of the Fermi level the density of states, per eV and atom and averaged over about 0.1 eV, is highest (0.82) at +1.25 eV. Within 1.5 eV of the Fermi level it is lowest (0.17) at −0.65 eV."]}, "run_times": {"this_property": ["Our DFT code, r²SCAN single point with density of states (9 atoms, 288 k-points, 1,815-point k-mesh for the density of states): 22 s on 16 vCPUs (AMD EPYC)."]}}